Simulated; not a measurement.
{"formula": "NiCr3P6Te2O24", "space_group": "P1", "property": "magnetic ground state among collinear orders", "method": {"name": "r²SCAN+U (U = 2.4 eV on Ni and 1 eV on Cr)", "program": "dft", "known_error": "On oxides and halides with a U in our tests, it told rightly whether a magnet has a net moment or is an antiferromagnet in 158 of 184, missed measured ordered moments by 0.3 μB on average, and gave an order to 10 of 11 that really have none. Its competing phases and elements may have used any of our builds. Put on one zero, their energies agreed within 0.13 meV per atom in nine of ten, but about one magnetic run in fifty ended in another state."}, "notes": ["The moments are spins alone, and a site's is that within a sphere whose radius is about 0.4 of its atom's shortest bond.", "A label such as Cr3 counts that element's sites, in the structure's order.", "The values with spin–orbit coupling rest on a further run, with no atom moved and the spins started along c. All the others leave it out.", "In our tests on oxides, the gap in r²SCAN with a U missed measured ones by 0.5 eV on average, and was about as often too wide as too narrow.", "With spin–orbit coupling a gap in r²SCAN+U is usually too narrow, so it needn't be nearer the real one than the gap without."], "caution": "Some of these results are doubtful; see the notes after them.", "structure": {"cell": {"a": 8.428, "b": 8.441, "c": 8.728, "alpha": 61.32, "beta": 62.02, "gamma": 60.13}, "sites": [["Ni", "1a", 0, 0, 0], ["Cr", "1a", 0.2911, 0.3028, 0.1046], ["Cr", "1a", 0.5023, 0.5091, 0.4824], ["Cr", "1a", 0.7999, 0.7982, 0.5891], ["P", "1a", 0.1299, 0.691, 0.7733], ["P", "1a", 0.1868, 0.6121, 0.2889], ["P", "1a", 0.4138, 0.1146, 0.7849], ["P", "1a", 0.6027, 0.9144, 0.2845], ["P", "1a", 0.6921, 0.4092, 0.7754], ["P", "1a", 0.9037, 0.2018, 0.2738], ["Te", "1a", 0.1337, 0.1391, 0.5922], ["Te", "1a", 0.6603, 0.6415, 0.0678], ["O", "1a", 0.0444, 0.258, 0.2851], ["O", "1a", 0.0632, 0.9091, 0.7724], ["O", "1a", 0.1394, 0.5521, 0.9618], ["O", "1a", 0.1765, 0.7639, 0.1061], ["O", "1a", 0.258, 0.0631, 0.7721], ["O", "1a", 0.2586, 0.4065, 0.2815], ["O", "1a", 0.3222, 0.6723, 0.6264], ["O", "1a", 0.3362, 0.1469, 0.965], ["O", "1a", 0.341, 0.6211, 0.3321], ["O", "1a", 0.3995, 0.0584, 0.283], ["O", "1a", 0.4299, 0.2873, 0.6161], ["O", "1a", 0.5441, 0.3397, 0.9438], ["O", "1a", 0.5971, 0.9344, 0.7808], ["O", "1a", 0.6056, 0.7201, 0.283], ["O", "1a", 0.6182, 0.8718, 0.467], ["O", "1a", 0.6919, 0.4278, 0.5944], ["O", "1a", 0.7008, 0.3879, 0.2828], ["O", "1a", 0.7012, 0.5834, 0.7813], ["O", "1a", 0.7579, 0.9614, 0.1134], ["O", "1a", 0.8644, 0.0345, 0.4407], ["O", "1a", 0.9064, 0.2465, 0.7782], ["O", "1a", 0.9513, 0.1934, 0.0896], ["O", "1a", 0.9728, 0.694, 0.7327], ["O", "1a", 0.9979, 0.6327, 0.4451]], "relaxed_in": "r²SCAN+U (U = 2.4 eV on Ni and 1 eV on Cr)", "starting_structure": "a calculated one from the Alexandria database"}, "values": {"magnetic_order": "ferrimagnetic", "kind_of_order_is_decided_in_this_method": false, "net_moment_μB_per_formula_unit": 2.0, "magnetisation_T": 0.052, "site_moments_μB": {"Ni": -1.68, "Cr3": 2.4, "Cr2": -2.33, "Cr1": 2.44, "Te2": 0.17, "O23": 0.03, "O9": 0.09}, "with_spin_orbit": {"sizes_of_spin_moments_μB": {"Ni": 1.68, "Cr": {"from": 2.33, "to": 2.44}, "Te": {"from": 0.0, "to": 0.17}}, "net_spin_moment_μB_per_formula_unit": 1.99}, "without_it_on_the_same_k_points": {"sizes_of_spin_moments_μB": {"Ni": 1.68, "Cr": {"from": 2.33, "to": 2.44}, "Te": {"from": 0.0, "to": 0.17}}, "net_spin_moment_μB_per_formula_unit": 2.0}, "list_of_orders_from_another_structure_or_filling": [{"order": "spins opposed in all of the Cr3–Ni pairs at 4.30 Å, all of the Cr1–Cr2 pairs at 4.54 Å, none of the Cr1–Ni pairs at 4.90 Å and none of the Cr2–Cr3 pairs at 4.95 Å", "energy_meV_per_magnetic_atom": -18.7}, {"order": "the ground state's order (spins opposed in all of the Cr3–Ni pairs at 4.30 Å, all of the Cr1–Cr2 pairs at 4.54 Å, all of the Cr1–Ni pairs at 4.90 Å and all of the Cr2–Cr3 pairs at 4.95 Å)", "energy_meV_per_magnetic_atom": -18.4}, {"order": "spins opposed in none of the Cr3–Ni pairs at 4.30 Å, all of the Cr1–Cr2 pairs at 4.54 Å, none of the Cr1–Ni pairs at 4.90 Å and all of the Cr2–Cr3 pairs at 4.95 Å", "energy_meV_per_magnetic_atom": -17.4}, {"order": "parallel spins", "energy_meV_per_magnetic_atom": 0}, {"order": "Cr opposed to Ni (spins opposed in all of the Cr3–Ni pairs at 4.30 Å, none of the Cr1–Cr2 pairs at 4.54 Å, all of the Cr1–Ni pairs at 4.90 Å and none of the Cr2–Cr3 pairs at 4.95 Å)", "energy_meV_per_magnetic_atom": 0.2}]}, "ground_state": {"method": "r²SCAN+U", "program": "dft", "energy_above_hull_meV_per_atom": 92}, "notes_on_the_results": {"notes": ["By their coarse meshes of k-points, the list's energies can be several meV off.", "The runs in the list of orders had another structure, spin state or filling of the orbitals than the ground state, so their energies don't measure the coupling of its spins.", "The crystal's relaxation moved far from the starting structure.", "The crystal's relaxation began in space group R3 with 36 atoms in the primitive cell, and didn't keep that symmetry.", "The magnetic order is undecided, since the lowest states are too close to rank with confidence. One of them has opposed spins and no net moment, and the values are for another. Spins are opposed in all of the Cr3–Ni pairs at 4.30 Å and in all of the Cr1–Cr2 pairs at 4.54 Å.", "No state is clearly lower than this one, of those found from 47 collinear starts. The list's distances and energies, per Ni or Cr atom, are from rougher runs with fewer k-points, on one structure close to the final one. With the two compared states relaxed and with the full k-points, this state lies 17.3 meV per Ni or Cr atom below parallel spins. The list leaves out further states, from −16.5 up.", "The starting structure's symmetry leaves electrons in a partly filled degenerate level, so strains that split it were tried too, and led to this state.", "Parallel spins gain 95 meV per Ni or Cr atom on leaving the crystal's symmetry, under which the electrons share a degenerate level's orbitals equally. That comes from filling some of those orbitals rather than others, together with the distortion, and mostly from the filling if the atoms hardly move. The comparison of the orders allows for it.", "The ground state's band edges weren't searched for again with spin–orbit coupling, so its gap with that may be too wide."]}}